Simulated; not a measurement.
{"formula": "CuScO2", "space_group": "P6_3/mmc", "property": "point defect", "of": {"defect": "Zr on Sc's site"}, "method": {"name": "r²SCAN supercell at one k-point, searched from several starting structures in PBEsol, corrected for its size, and set against HSE06's band edges", "program": "VASP 6.6.1, with our DFT code for the band edges and the permittivity, and pydefect 0.10.1 for the correction", "known_error": "Twenty donors' levels were 0.15 eV from measured ones on average, but the seven deeper than 0.1 eV were 0.4 off and the worst 1.4; formation energies were 0.5 eV off for Schottky and Frenkel pairs, nearly all in halides, and a like calculation of neutral oxygen vacancies was 0.8 eV off."}, "notes": ["Charges from +1 to −1 were calculated, in a supercell of 72 atoms whose images lie 9.6 Å apart. There, at one mean-value k-point, away from Γ, VASP relaxed nine defect structures with PBEsol, and then, with r²SCAN, the best at each charge that the defect held. A relaxation stops, often at its first step in the second functional, once it is predicted to gain under 4 meV more in the first or 8 meV in the second, and that gain is counted. One that runs out of steps may have up to 50 meV left. The size correction (after Kumagai and Oba) uses a static permittivity of 8.0 to 14.7 by axis.", "Where Zr has a partly filled d or f shell, its levels are less sure, since r²SCAN misplaces such a shell.", "The remaining notes are on the crystal's structure and ground state.", "r²SCAN binds monovalent Cu in oxides too weakly against divalent Cu and the metal, by about 0.1 eV for each Cu atom in our test against measurement. So it makes Cu₂O unstable against CuO and Cu, though the real one is stable.", "r²SCAN puts Cu's and Ag's filled d levels too high, so such a compound's gap is typically 0.8 to 1.5 eV too narrow, and can close."], "caution": "Some of these results are doubtful; see the notes after them.", "values": {"host_band_gap_eV": 3.67, "stable_charges": [1, -1], "transition_levels": [{"charges": "+1/-1", "above_valence_band_eV": 2.48, "below_conduction_band_eV": 1.19}], "formation_energy_with_fermi_level_at_valence_band_top_eV": {"+1": -0.26, "0": 2.33, "-1": 4.7}, "formation_energy_with_fermi_level_in_mid_gap_eV": 1.57, "growth_for_these_energies": {"favours_the_defect": "most", "chemical_potentials_from_elements_at_0_K_eV": {"Zr": -8.14, "Sc": -7.33}, "in_equilibrium_with": ["the phases into which the crystal would decompose, in its place", "elemental Cu", "solid ZrO₂ from the Materials Project"]}, "capture_of_a_carrier": {"charge_before": -1, "captures": "hole", "zero_phonon_line_eV": 2.36, "relaxation_energy_eV": 0.74, "mean_phonon_energy_meV": 52, "huang_rhys_factor": 14.0, "classical_barrier_to_nonradiative_capture_eV": 0.9, "emission_peak_if_radiative_eV": 1.63, "emission_width_at_300_K_eV": 0.53}}, "structure": {"cell": {"a": 3.216, "c": 11.351}, "sites": [["Cu", "2c", "1/3", "2/3", 0.25], ["Sc", "2a", 0, 0, 0], ["O", "4f", "1/3", "2/3", 0.0895]], "relaxed_in": "r²SCAN", "starting_structure": "a measured one from the Crystallography Open Database"}, "ground_state": {"method": "r²SCAN", "program": "our DFT code", "energy_above_hull_meV_per_atom": 12, "magnetic_order": "none"}, "notes_on_the_results": {"notes": ["Aligned by the mean electrostatic potential, HSE06's valence-band top lies 0.69 eV below r²SCAN's, and its conduction-band bottom 0.36 eV above r²SCAN's, whose gap is 2.62 eV with the supercell's settings. Unless it is said below, a deep level stays put while those edges move, so its depth changes by that edge's shift.", "The level (+1/−1) takes more than one electron at once (negative U), and there the charge 0 lies 0.12 eV higher.", "At a charge of +1, it has 6 O at 2.10 Å, where Sc had 6 O at 2.12 Å. At a charge of −1, it has 6 O at 2.10 to 2.24 Å, where Sc had 6 O at 2.12 Å, and lies 0.4 Å off the site.", "These energies put the crystal 12 meV per atom above its competing phases of other formulas, which is within the functional's error, so it is taken as level with them, which narrows the chemical potentials' range or fixes them.", "At a charge of −1 the defect can capture a hole from the valence-band top, which frees 2.36 eV. The atoms then move, by 2.9 amu^½ Å in mass-weighted distance, and give 0.74 eV to phonons, so the emission peaks at 1.63 eV. Of that relaxation, 0.15 eV is the correction for the cell's size, mostly for the ions' polarisation beyond it. The motion and its forces are only those within the cell. By the forces that set off that motion, the phonons' mean energy is 52 meV, and so the Huang–Rhys factor is 14. That makes the band 0.46 eV wide at half its height in the cold, and 0.53 eV at 300 K. The two states' parabolas cross 0.90 eV up, which is the classical barrier to capture without light. Any error in HSE06's gap passes into these energies. This capture is at the level (0/−1), 2.36 eV above the valence-band top and 1.30 eV below the conduction-band bottom. That isn't among the levels above, since the state at a charge of 0 misses being stable by 0.12 eV where it comes nearest. In that state, with one unpaired electron and 63% of the atoms' spin on three Cu and one Zr, it has 6 O at 2.09 to 2.20 Å, where Sc had 6 O at 2.12 Å, and lies 0.4 Å off the site. Stiff modes rule the phonons' mean energy, so the Huang–Rhys factor is a lower bound. In our tests in GaN, this method's emission peaks were 0.15 to 0.9 eV too low.", "O₂ is taken as no richer than at 1000 K and 1 bar, and all else is at 0 K. With the Fermi level less than 0.26 eV above the valence-band top its energy is below zero, so it would form until it had pushed the Fermi level back.", "Only the nearest neighbours are listed, so longer bonds may be left out. HSE06 often makes so wide a gap too narrow, by a few tenths of an eV or, in the widest, by over 2 eV, so levels may lie further from one edge or both than is given, and one just inside the true gap may be missed. The edges' error also passes into the formation energies of charged states, and of those with a shallow or localised carrier."]}, "run_times": {"this_property": ["Our DFT code, r²SCAN single point (8 atoms, 98 k-points): 5 s on 4 vCPUs (AMD EPYC).", "Our DFT code, HSE06 single point with band energies (8 atoms, 98 k-points, bands at 4 k-points): 30 s on 16 vCPUs (AMD EPYC).", "Our DFT code, r²SCAN single point with band energies (8 atoms, 243 k-points, bands at 4 k-points): 5 s on 4 vCPUs (AMD EPYC).", "Our DFT code, r²SCAN DFPT Γ-point phonons, permittivity and Born charges with their ground state (8 atoms, 243 k-points, further k-points of its own for the field's response): 18 s on 16 vCPUs (AMD EPYC).", "pydefect, finite-size charge corrections, 9 runs: 2 to 3 s each on 4 vCPUs, summing to 19 s.", "Its runs, timed or not, include those on the perfect crystal, and any on an element, but not those behind its hull of competing phases."]}}